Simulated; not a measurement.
{"formula": "AgCrTiS4", "space_group": "Cm", "property": "infrared spectrum", "method": {"name": "r²SCAN, from the harmonic vibrations at Γ and the Born charges, with those charges from Berry phases, and with the electronic permittivity in PBEsol+U (U = 2.8 eV on Cr)", "program": "dft", "known_error": "In our tests of r²SCAN on 200 measured infrared and Raman lines of 41 crystals, half of the frequencies were within 1.6% and nine in ten within 7%, soft ones worst, but no intensity was compared with a measurement; none of those tests was on a magnet."}, "notes": ["By symmetry, the optical modes are 12A′ + 6A″, seen in both Raman and infrared spectra.", "Only a few kinds of bond are examined in naming a mode's motion, so it may also stretch others.", "The lines are at their harmonic, transverse frequencies. Stability away from Γ wasn't calculated. Intensities are areas, averaged over directions and for a mole of the formula as it's written. A relative one has the largest as 100. Brackets give the direction of the field that is absorbed. Only the main shares of the kinetic energy are given.", "The remaining notes are on the crystal's structure and ground state.", "r²SCAN can choose the wrong magnetic order, or give one to a crystal that really has none."], "caution": "Some of these results are doubtful; see the notes after them.", "structure": {"cell": {"a": 14.007, "b": 3.484, "c": 5.982, "beta": 114.79}, "sites": [["Ag", "2a", 0, 0, 0], ["Cr", "2a", 0.2523, 0, 0.2697], ["Ti", "2a", 0.7474, 0, 0.7314], ["S", "2a", 0.1362, 0, 0.48], ["S", "2a", 0.3532, 0, 0.0296], ["S", "2a", 0.6485, 0, -0.0042], ["S", "2a", 0.8617, 0, 0.5324]], "relaxed_in": "r²SCAN", "starting_structure": "a calculated one from the Materials Project"}, "values": {"infrared_active_lines": 18, "strongest_line_cm-1": 76, "its_intensity_km_per_mol": 1444, "total_intensity_km_per_mol": 5215, "highest_polar_longitudinal_frequency_cm-1": 385, "lines": [{"frequency_cm-1": 43, "symmetry": "A″ (∥ b)", "relative_intensity": 2, "raman_active": true, "kinetic_energy": "Ag 64%, Ti 21%"}, {"frequency_cm-1": 65, "symmetry": "A′ (⊥ b)", "relative_intensity": 0, "raman_active": true, "kinetic_energy": "Ag 67%, S 15%"}, {"frequency_cm-1": 76, "symmetry": "A″ (∥ b)", "relative_intensity": 100, "raman_active": true, "kinetic_energy": "Ti 61%, S 20%, Cr 16%", "motion": "stretches Ti–S"}, {"frequency_cm-1": 118, "symmetry": "A′ (⊥ b)", "relative_intensity": 1, "raman_active": true, "kinetic_energy": "Ag 62%, S 21%"}, {"frequency_cm-1": 131, "symmetry": "A′ (⊥ b)", "relative_intensity": 7, "raman_active": true, "kinetic_energy": "Cr 38%, S 29%, Ti 29%"}, {"frequency_cm-1": 167, "symmetry": "A′ (⊥ b)", "relative_intensity": 34, "raman_active": true, "kinetic_energy": "S 49%, Ti 39%"}, {"frequency_cm-1": 175, "symmetry": "A″ (∥ b)", "relative_intensity": 52, "raman_active": true, "kinetic_energy": "S 86%", "motion": "stretches Ti–S"}, {"frequency_cm-1": 239, "symmetry": "A′ (⊥ b)", "relative_intensity": 3, "raman_active": true, "kinetic_energy": "S 94%", "motion": "stretches Cr–S"}, {"frequency_cm-1": 243, "symmetry": "A″ (∥ b)", "relative_intensity": 9, "raman_active": true, "kinetic_energy": "S 98%", "motion": "stretches Ti–S"}, {"frequency_cm-1": 251, "symmetry": "A″ (∥ b)", "relative_intensity": 1, "raman_active": true, "kinetic_energy": "S 99%", "motion": "stretches Cr–S"}, {"frequency_cm-1": 261, "symmetry": "A′ (⊥ b)", "relative_intensity": 5, "raman_active": true, "kinetic_energy": "S 93%", "motion": "stretches Ti–S"}, {"frequency_cm-1": 273, "symmetry": "A′ (⊥ b)", "relative_intensity": 76, "raman_active": true, "kinetic_energy": "S 54%, Cr 37%", "motion": "stretches Cr–S"}, {"frequency_cm-1": 287, "symmetry": "A″ (∥ b)", "relative_intensity": 32, "raman_active": true, "kinetic_energy": "Cr 51%, S 49%", "motion": "stretches Cr–S"}, {"frequency_cm-1": 296, "symmetry": "A′ (⊥ b)", "relative_intensity": 6, "raman_active": true, "kinetic_energy": "S 81%, Cr 17%", "motion": "stretches Cr–S"}, {"frequency_cm-1": 316, "symmetry": "A′ (⊥ b)", "relative_intensity": 12, "raman_active": true, "kinetic_energy": "S 64%, Ti 25%", "motion": "stretches Ti–S"}, {"frequency_cm-1": 328, "symmetry": "A′ (⊥ b)", "relative_intensity": 0, "raman_active": true, "kinetic_energy": "S 92%", "motion": "stretches Cr–S"}, {"frequency_cm-1": 347, "symmetry": "A′ (⊥ b)", "relative_intensity": 3, "raman_active": true, "kinetic_energy": "S 82%", "motion": "stretches Ti–S"}, {"frequency_cm-1": 374, "symmetry": "A′ (⊥ b)", "relative_intensity": 18, "raman_active": true, "kinetic_energy": "S 51%, Ti 28%, Cr 22%", "motion": "stretches Ti–S and Cr–S"}]}, "ground_state": {"method": "r²SCAN", "program": "dft", "energy_above_hull_meV_per_atom": 13, "magnetic_order": "antiferromagnetic"}, "notes_on_the_results": {"notes": ["HSE06 gave no electronic permittivity. The response to a field didn't converge with the k-points of our usual mesh, and no finer one was run. So PBEsol stood in for HSE06, with a U of 2.8 eV on Cr. In our tests PBEsol+U's value was 8 to 34% above HSE06's in seven magnets, and 81% in one with a narrow gap, so it doesn't compare well with another crystal's in HSE06.", "The Born charges, as means over directions and each element's atoms, are 1.33 for Ag, 1.86 for Cr, 6.10 for Ti and −2.32 for S. A line's dipole needn't follow from the mean Born charges, since their principal values run from 1.02 to 1.59 for Ag, from 0.37 to 2.64 for Cr, from 2.98 to 8.38 for Ti and from −4.04 to −0.96 for S.", "The remaining notes are on the crystal's structure and ground state.", "Another structure of this formula, one from the Materials Project in space group I2_12_12_1, lies 9 meV per atom below the crystal.", "Without a U, the gap in r²SCAN of a compound with moments on an open d shell can be several times too narrow."]}, "run_times": {"this_property": ["r²SCAN finite-difference Γ-point phonons with their ground state (14 atoms, 180 k-points, spin-polarised): 13 min on 16 vCPUs (Intel Xeon).", "r²SCAN single point with Berry-phase polarisation, 15 runs (14 atoms, 11×11×11 k-mesh, spin-polarised): 98 s to 5.3 min each on 16 vCPUs, summing to 60 min.", "r²SCAN single point with Berry-phase polarisation, 14 runs (14 atoms, 11×11×11 k-mesh, spin-polarised): 2.9 to 5.7 min each on 32 vCPUs (Intel Xeon), summing to 59 min.", "HSE06 single point (14 atoms, 40 k-points, spin-polarised): 57 s on 16 vCPUs (Intel Xeon).", "HSE06 DFPT permittivity and Born charges with their ground state (14 atoms, 40 k-points, spin-polarised): 7.5 h on 32 vCPUs (Intel Xeon).", "PBEsol+U single point, 12 runs (14 atoms, spin-polarised): from 8 s (36 k-points, light settings) to 33 s (40 k-points) on 4 vCPUs, summing to 3.7 min.", "PBEsol+U single point (14 atoms, 180 k-points, spin-polarised): 12 s on 16 vCPUs (Intel Xeon).", "PBEsol+U search for the lowest filling of the orbitals, 2 runs (14 atoms, 12 k-points, spin-polarised, light settings): 9 to 17 s each on 4 vCPUs.", "PBEsol+U single point with band energies, 2 runs (14 atoms, 180 k-points, spin-polarised): 17 s (bands at 10 k-points) and 36 s (bands at 126 k-points) on 16 vCPUs (Intel Xeon).", "PBEsol+U DFPT permittivity and Born charges with their ground state (14 atoms, 180 k-points, 360-point k-mesh for the density and further k-points of its own for the field's response, spin-polarised): 2.0 min on 32 vCPUs (AMD EPYC).", "Together these used 292 vCPU-hours."]}}